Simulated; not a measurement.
{"formula": "Sc2Pt2SbAs", "space_group": "Pm", "property": "refractive index and optical absorption", "method": {"name": "r²SCAN by independent particles, moved to HSE06's gap, without excitons, local fields, phonons or spin–orbit coupling", "program": "dft", "known_error": "In our test on PbTe, whose gap spin–orbit coupling nearly closes, this method falsely made it a solar cell of 28% efficiency."}, "notes": ["The onsets share the error of HSE06's gap. In our tests on nine compounds of Pd, Pt or Ir without moments, none an oxide, fluoride or chloride, HSE06 missed the measured gap by 0.3 eV on average, either way.", "The remaining notes are on the crystal's structure and ground state.", "With spin–orbit coupling a gap in r²SCAN is usually too narrow, so it needn't be nearer the real one than the gap without."], "caution": "Some of these results are doubtful; see the notes after them.", "structure": {"cell": {"a": 10.818, "b": 4.419, "c": 10.82, "beta": 109.51}, "sites": [["Sc", "1a", 0, 0, 0], ["Sc", "1a", 0.2412, 0, 0.7442], ["Sc", "1a", 0.4882, 0, 0.4928], ["Sc", "1a", 0.7365, 0, 0.2499], ["Sc", "1b", 0.1224, 0.5, 0.3723], ["Sc", "1b", 0.3654, 0.5, 0.124], ["Sc", "1b", 0.611, 0.5, 0.8658], ["Sc", "1b", 0.8673, 0.5, 0.6249], ["Pt", "1a", 0.2439, 0, 0.4957], ["Pt", "1a", 0.489, 0, 0.2481], ["Pt", "1a", 0.7413, 0, 0.9964], ["Pt", "1a", 0.9957, 0, 0.7515], ["Pt", "1b", 0.121, 0.5, 0.1237], ["Pt", "1b", 0.3614, 0.5, 0.8678], ["Pt", "1b", 0.6121, 0.5, 0.616], ["Pt", "1b", 0.8632, 0.5, 0.3731], ["Sb", "1a", 0.4894, 0, 0.9955], ["Sb", "1a", 0.7409, 0, 0.7459], ["Sb", "1a", 0.9916, 0, 0.4973], ["Sb", "1b", 0.8664, 0.5, 0.1223], ["As", "1a", 0.2439, 0, 0.2479], ["As", "1b", 0.1186, 0.5, 0.873], ["As", "1b", 0.366, 0.5, 0.6195], ["As", "1b", 0.6145, 0.5, 0.372]], "relaxed_in": "r²SCAN", "starting_structure": "a calculated one from the Open Quantum Materials Database"}, "values": {"refractive_index_at_long_wavelengths": 4.26, "electronic_permittivity": 18.1, "refractive_index_at_589_nm": 4.83, "refractive_index_at_589_nm_by_polarisation": {"at 34° from a": 4.8, "at 54° from c": 4.83, "along b": 4.87}, "birefringence_at_long_wavelengths": 0.021, "birefringence_at_589_nm": 0.076, "abbe_number": null, "onset_of_direct_absorption_at_1_per_μm_eV": 0.48, "onset_above_band_gap_eV": 0.06, "onset_of_direct_absorption_at_10_per_μm_eV": 1.49, "direct_absorption_at_589_nm_per_μm": 24, "efficiency_of_an_ideal_solar_cell_0.5_μm_thick_by_direct_absorption_percent": 10.5}, "ground_state": {"method": "r²SCAN", "program": "dft", "energy_above_hull_meV_per_atom": 23, "magnetic_order": "none"}, "notes_on_the_results": {"notes": ["Spin–orbit coupling takes much of HSE06's gap, so this spectrum, which lacks it, may be far from the real one.", "Every transition is moved up by 0.22 eV, which makes the least direct gap 0.42 eV, as in HSE06. That is also its band gap.", "The transition across r²SCAN's least direct gap, at Γ, is allowed: its Kane energy 2|p|²/m is 5.03 eV, as a mean over polarisations. That is summed over the 3 transitions within about 0.03 eV of the lowest.", "The polarisations' onsets lie close together: their spread, from where one reaches 1 per μm to where all do, is 0.01 eV.", "Up to 7 eV, the mean ε₂, smoothed by 0.1 eV, has peaks of 21 at 3.2 eV and 12 at 6.3 eV.", "Light of 589 nm lies above the direct gap, so the index there is the real part of a complex one, which we haven't tested and which can change fast with the wavelength. The mean index doesn't rise from 656 nm to 486, where it is 4.46 and 4.40, so it has no Abbe number.", "Sunlight (AM1.5G) offers 66.8 mA/cm² above the band gap of 0.42 eV, of which a film 500 nm thick on a mirror, with no reflection at its front, absorbs 65.4. With only the radiative loss of a perfect absorber with that gap, a film's efficiency would be 10.5%. That is as uncertain as the absorption near the edge.", "The shift exceeds the gap that it corrects, so the strength of the absorption near the edge is uncertain.", "Spin–orbit coupling, which is left out, narrows the least direct gap by 0.20 eV, and may move the onsets by as much. A solar cell's efficiency could be far from this one.", "Spin–orbit coupling may invert these bands, which would make this spectrum's edge false.", "The remaining notes are on the crystal's structure and ground state.", "Without spin–orbit coupling, a narrow gap in r²SCAN of a compound of Sb, Te, Hg or Tl can be too wide as well as too narrow."]}, "run_times": {"this_property": ["HSE06 single point with band energies, 2 runs (24 atoms, 48 k-points): 70 s (bands at 2 k-points) and 82 s (bands at 5 k-points) on 32 vCPUs (AMD EPYC).", "r²SCAN single point with independent-particle optics (24 atoms, 72 k-points, 36-point k-mesh for the optics, 350 bands, k·p interpolation between the k-points): 2.3 min on 16 vCPUs (AMD EPYC).", "r²SCAN single point with independent-particle optics (24 atoms, 72 k-points, 1 k-point for the optics, 110 empty bands): 56 s on 16 vCPUs (AMD EPYC).", "Together these used 2.2 vCPU-hours."]}}